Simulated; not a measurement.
{"formula": "Ge3(PO4)F3", "space_group": "R3", "property": "surface energy and band edges", "of": {"face": "(1 4 -5 0)", "terminations": ["Ge (out of GePO), with F (out of GeF2) at 0.63 Å, O at 0.91 Å, F at 1.10 Å, GePO at 2.25 Å, O at 2.50 Å, GeF (out of GeF2) at 2.87 Å and O at 3.10 Å beneath it as cut", "F (out of GeF2), with Ge at 1.19 Å, O at 1.68 Å, GeF (out of GeF2) at 2.18 Å, O at 2.59 Å, PO (out of GePO) at 2.82 Å and Ge at 3.38 Å beneath it as cut"]}, "method": {"name": "r²SCAN on a slab", "program": "dft"}, "notes": ["The cut isn't flat, but goes round some atoms.", "The cut breaks 7.4 Ge–F (2.14 Å) bonds per nm², for the two new faces together.", "The slab's two sides differ, so its energy and stress are their means, and any pair of numbers is in the order of the terminations.", "The slab is bare and stoichiometric. A learned potential (PET-OMat) chose its cut and starting positions, from which r²SCAN relaxed it, with its middle held.", "The remaining notes are on the crystal's structure and ground state.", "The gap in r²SCAN is typically 20 to 30% too narrow, by our tests."], "caution": "Some of these results are doubtful; see the notes after them.", "structure": {"cell": {"a": 11.607, "c": 4.557}, "sites": [["Ge", "9b", 0.1005, 0.5391, 0], ["P", "3a", 0, 0, 0.8659], ["O", "3a", 0, 0, 0.529], ["O", "9b", 0.0938, 0.9507, 0.9725], ["F", "9b", 0.1299, 0.3965, 0.0701]], "relaxed_in": "r²SCAN", "starting_structure": "a calculated one from the Open Quantum Materials Database", "slab": {"atoms": 88, "thickness_A": 17.5, "surface_cell": {"a": 4.56, "b": 17.8, "gamma": 85.1}}}, "values": {"mean_surface_energy_J_per_m2": null, "ionisation_energy_eV": null, "electron_affinity_eV": null}, "ground_state": {"method": "r²SCAN", "program": "dft", "energy_above_hull_meV_per_atom": 24, "magnetic_order": "none"}, "notes_on_the_results": {"notes": ["More than 3.5 Å below the face, neighbouring atoms move 0.5 Å against each other as the slab relaxes, so it may no longer be a piece of this crystal. So its figures are unreliable, and none is given as a value.", "The remaining notes are on the crystal's structure and ground state.", "The crystal's relaxation moved far from the starting structure."], "on_the_method": {"known_error": "None applies, since it gives no value."}}, "run_times": {"this_property": ["The learned potential PET-OMat, first guess at the structure, which DFT may not use (11 atoms): 12 s on 4 vCPUs (AMD EPYC).", "The learned potential PET-OMat, screening and relaxations of candidate slabs, 4 runs (at most 128 atoms): from 2.8 min (1 face) to 7.6 min (13 faces) on 16 vCPUs, summing to 17 min.", "r²SCAN single point, 12 runs: from 17 s (33 atoms, 15 k-points, cell with vacuum) to 4.8 min (66 atoms, 48 k-points, cell with vacuum) on 16 vCPUs, summing to 15 min.", "r²SCAN single point, 6 runs: from 18 s (11 atoms, 81 k-points) to 39 s (22 atoms, 15 k-points, cell with vacuum) on 4 vCPUs (Intel Xeon), summing to 2.4 min.", "r²SCAN relaxation in a fixed cell, 6 runs (cell with vacuum): from 33 s (22 atoms, 12 k-points, 8 steps) to 3.7 min (66 atoms, 8 k-points, 16 steps) on 16 vCPUs (Intel Xeon), summing to 12 min.", "r²SCAN single point with band energies, 3 runs (cell with vacuum): from 89 s (33 atoms, 15 k-points, bands at 29 k-points) to 4.0 min (66 atoms, 10 k-points, bands at 22 k-points) on 16 vCPUs (Intel Xeon), summing to 8.7 min.", "r²SCAN single point with band energies, 2 runs (11 atoms, bands at 1 k-point): 14 s (32 k-points) and 15 s (54 k-points) on 4 vCPUs (Intel Xeon).", "HSE06 single point with band energies (11 atoms, 32 k-points, bands at 2 k-points): 15 s on 16 vCPUs (AMD EPYC).", "HSE06 single point, 2 runs (6 k-points, cell with vacuum): 50 s (22 atoms) and 85 s (44 atoms) on 16 vCPUs (Intel Xeon).", "Together these used 15 vCPU-hours.", "These runs were for 4 cuts of its faces together."]}}